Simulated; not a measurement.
{"formula": "CaScPt2Zn", "space_group": "I-4m2", "property": "electric field gradients and quadrupole couplings", "method": {"name": "r²SCAN", "program": "dft", "known_error": "These runs use's own PAW data, which differ from the ground state's."}, "notes": ["The gradients are for atoms at rest. Vzz is the tensor's principal value of largest size. A coupling is the size of eQVzz/h, for the isotope's tabulated quadrupole moment Q (Stone, IAEA, INDC(NDS)-0833, 2021).", "Spin–orbit coupling is left out, which can move the gradients at and beside Pt. In our tests it moved some heavy elements' by next to nothing, and Bi's in Bi₂Se₃ by over half.", "We haven't compared a gradient at Pt with measurement, so the known error doesn't cover it."], "caution": "Some of these results are doubtful; see the notes after them.", "values": {"sites": {"Ca": {"Vzz_1e21_V_per_m2": 2.96, "asymmetry": 0.0, "isotope": "43Ca", "quadrupole_coupling_size_MHz": 2.92, "highest_NQR_line_MHz": 0.626}, "Sc": {"Vzz_1e21_V_per_m2": 1.23, "asymmetry": 0.0, "isotope": "45Sc", "quadrupole_coupling_size_MHz": 6.52, "highest_NQR_line_MHz": 1.4}, "Pt": {"Vzz_1e21_V_per_m2": -25.5, "asymmetry": 0.9, "Vzz_axis": "along c (towards a neighbouring Pt)"}, "Zn": {"Vzz_1e21_V_per_m2": 0.11, "asymmetry": 0.0, "isotope": "67Zn", "quadrupole_coupling_size_MHz": 0.325, "highest_NQR_line_MHz": 0.098}}}, "structure": {"cell": {"a": 4.099, "c": 11.986}, "sites": [["Ca", "2a", 0, 0, 0], ["Sc", "2c", 0, 0.5, 0.25], ["Pt", "4e", 0, 0, 0.3901], ["Zn", "2d", 0, 0.5, 0.75]], "relaxed_in": "r²SCAN", "starting_structure": "a calculated one from the Alexandria database"}, "ground_state": {"method": "r²SCAN", "program": "dft", "energy_above_hull_meV_per_atom": 68, "magnetic_order": "none"}, "notes_on_the_results": {"notes": ["By Löwdin's projections in the DFT code, Pt's d orbitals hold 9.17 electrons, and dxy + dx²−y² − (dxz + dyz)/2 − dz² is +0.10, with z along the axis of Vzz. These counts move charge from anions to cations, so they compare only between sites with like neighbours, and to about 0.03 electron. A positive imbalance makes Vzz more positive, but uneven p orbitals, which aren't counted, often outweigh it.", "The gradient at Pt is what is left of large parts that cancel.", "At Ca, Sc and Zn, a coarser mesh of k-points may change the gradient by up to a quarter, or by 0.04 × 10²¹ V/m² where it is small.", "Where the asymmetry is near 1, Vzz's sign and axis say little."]}, "run_times": {"this_property": ["r²SCAN single point with electric field gradients (5 atoms, 4,000 k-points): 88 s on 4 vCPUs (Intel Xeon).", "r²SCAN single point with electric field gradients on a coarser k-mesh as a check (5 atoms, 1,944 k-points): 44 s on 4 vCPUs (Intel Xeon).", "r²SCAN single point (5 atoms, 864 k-points): 41 s on 4 vCPUs (Intel Xeon).", "Together these used 12 vCPU-minutes."]}}